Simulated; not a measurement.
{"formula": "Sc5Ge3", "space_group": "P6_3/mcm", "property": "relaxed structure and ground state", "method": {"name": "r²SCAN", "program": "VASP 6.6.1", "in_general": "The crystal is relaxed with density functional theory in VASP, a plane-wave PAW code, using r²SCAN, a meta-GGA functional, with spin. DFT starts from a learned potential's guess (PET-MAD or PET-OMat) where that lies near the starting structure, and from the starting structure too where the guess goes far. A few collinear magnetic orders are tried wherever a moment survives, and the relaxation keeps the starting symmetry unless such an order lowers it. All this is at 0 K, for perfectly ordered crystals, without zero-point energy, spin–orbit coupling, a Hubbard U or long-range dispersion forces. VASP gives the energies, forces and stresses, and our own optimiser moves the atoms and the cell, with the stress corrected for the finite cutoff."}, "values": {"volume_Å3_per_atom": 20.13, "density_g_per_cm3": 4.57, "formation_energy_eV_per_atom": -0.921, "cohesive_energy_eV_per_atom": 4.89, "band_gap_eV": 0.0, "magnetic_order": "none"}, "structure": {"cell": {"a": 7.937, "c": 5.902}, "sites": [["Sc", "4d", "1/3", "2/3", 0], ["Sc", "6g", 0.2414, 0, 0.25], ["Ge", "6g", 0.6073, 0, 0.25]], "relaxed_in": "r²SCAN", "starting_structure": "a calculated one from the Materials Project", "before_relaxation": {"space_group": "P6_3/mcm", "cell": {"a": 7.943, "c": 5.912}, "sites": [["Sc", "4d", "1/3", "2/3", 0], ["Sc", "6g", 0.2408, 0, 0.25], ["Ge", "6g", 0.6067, 0, 0.25]]}}, "notes_on_the_results": {"notes": ["Relaxed Sc₅Ge₃: space group P6_3/mcm, 16 atoms in the primitive cell, 20.13 Å³ per atom, 4.57 g/cm³", "Neighbours: Sc1 has 6 Ge at 2.86 Å and 8 Sc (2 at 2.95 and 6 at 3.41 Å). Sc2 has 5 Ge (2 at 2.72, 1 at 2.90 and 2 at 3.19 Å) and 10 Sc (2 at 3.32, 4 at 3.41 and 4 at 3.52 Å). Ge has 9 Sc at 2.72 to 3.19 Å. The shortest Ge–Ge distance is 3.41 Å.", "Formation energy: −0.921 eV per atom, from hcp Sc (space group P6_3/mmc, ferromagnetic in r²SCAN, unlike the real metal; the moments lower it by about 40 meV per atom) and Ge (space group Fd-3m).", "Cohesive energy: 4.89 eV per atom, from free atoms. The elements' own are Sc 4.02, Ge 3.87. These all leave out spin–orbit coupling, which usually lowers a free atom's energy more than a bound one's, and so would probably lower the crystal's cohesive energy by up to about 0.06 eV per atom.", "Magnetism: no moments.", "This is the lowest state found from two collinear starts. On the structure relaxed from parallel spins, rougher runs with fewer k-points give the states these energies in meV per Sc: parallel, −0.6; no moments, 0. With each relaxed and with the full k-points, none of them keeps its moments.", "Band gap (r²SCAN): none, so it is a metal. The density of states at the Fermi level, averaged over about 0.1 eV, is 0.54 per eV per atom."]}, "run_times": {"this_calculation": ["VASP, r²SCAN single point, 3 runs (16 atoms, light settings): from 6.6 min (3×3×3 k-mesh, spin-polarised) to 18 min (96 k-points, spin-polarised) on 4 vCPUs (AMD EPYC), summing to 33 min.", "VASP, r²SCAN single point, 3 runs (16 atoms, 175 k-points): from 3.3 min to 11 min (spin-polarised) on 16 vCPUs, summing to 25 min.", "The learned potential PET-OMat, finite-difference Hessian to precondition DFT's relaxation (16 atoms): 10 s on 4 vCPUs (AMD EPYC).", "VASP, r²SCAN relaxation (16 atoms, 80 k-points, 2 steps): 4.7 min on 16 vCPUs (Intel Xeon).", "VASP, r²SCAN single point with band energies (16 atoms, 175 k-points, bands at 64 k-points): 9.6 min on 16 vCPUs (AMD EPYC).", "Together these used 13 vCPU-hours."]}}